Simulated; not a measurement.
{"formula": "MnFe2O4", "space_group": "Fd-3m", "property": "core-level binding energy in X-ray photoemission", "of": {"line": "Mn 2p3/2"}, "method": {"name": "HSE06 without the valence electrons' spin–orbit coupling, with a core electron taken out of one atom in a supercell of 56 atoms, and the valence electrons relaxed (ΔSCF)", "program": "dft", "known_error": "In our tests without moments, this calculation in HSE06 put 15 measured lines of elements past Ti too low by 0.4 to 2.8 eV, so only differences between one element's crystals should be set against measurements."}, "notes": ["Counted from the valence band's top, an energy tells as much of that top as of the atom's charge, and a spectrum that is counted from the Fermi level would lie higher.", "Whether the hole leaves its atom in the same spin state wasn't checked.", "The energies are the calculation's own, with no measured line to set their scale. In the supercell, the DFT code's search for a lower state of the electrons was off. Satellites, vibrations and surfaces are left out.", "The remaining notes are on the crystal's structure and ground state.", "In our tests on oxides, the gap in r²SCAN with a U missed measured ones by 0.5 eV on average, and was about as often too wide as too narrow.", "r²SCAN+U can choose the wrong magnetic order, or give one to a crystal that really has none."], "structure": {"origin_choice": 2, "cell": {"a": 8.533}, "sites": [["Mn", "8a", 0.125, 0.125, 0.125], ["Fe", "16d", 0.5, 0.5, 0.5], ["O", "32e", 0.2613, 0.2613, 0.2613]], "relaxed_in": "r²SCAN+U (U = 1.7 eV on Mn and 2.5 eV on Fe)", "starting_structure": "a calculated one from the Materials Project"}, "values": {"binding_energy_from_the_valence_band_top_eV": 637.63, "counted_from": "the valence band's top"}, "ground_state": {"method": "r²SCAN+U", "program": "dft", "energy_above_hull_meV_per_atom": 0, "magnetic_order": "ferrimagnetic"}, "notes_on_the_results": {"notes": ["The same calculation in plain r²SCAN gives 641.76 eV. Part of that difference is the core's own, and alike in all of the element's crystals.", "The spins were started in the crystal's ferrimagnetic order, but without its U. The calculated moment on Mn, if it is real, would split the line into a multiplet. The hole's spin is lined up with it in the cheaper way, and only that one energy is given.", "The hole leaves the supercell charged. The DFT code adds 0.36 eV for its periodic images, with the electrons' permittivity of 6.7 that it gives in PBEsol+U."]}, "run_times": {"this_property": ["HSE06 single point (14 atoms, 108 k-points, spin-polarised): 31 s on 16 vCPUs (AMD EPYC).", "PBEsol+U DFPT permittivity and Born charges with their ground state (14 atoms, 6×6×6 k-mesh, 8×8×8 k-mesh for the field's response in a reduced basis, spin-polarised): 62 s on 16 vCPUs (AMD EPYC).", "pydefect, image-charge correction: 2 s on 4 vCPUs (AMD EPYC).", "HSE06 ΔSCF core-level binding energy from a ground state and a core-hole run (56 atoms, 3×3×3 k-mesh, spin-polarised): 18 min on 16 vCPUs (AMD EPYC).", "r²SCAN+U single point (14 atoms, 108 k-points, spin-polarised): 4 s on 4 vCPUs (AMD EPYC).", "r²SCAN single point (14 atoms, 108 k-points, spin-polarised): 5 s on 4 vCPUs (AMD EPYC).", "r²SCAN ΔSCF core-level binding energy from a ground state and a core-hole run (56 atoms, 3×3×3 k-mesh, spin-polarised): 2.4 min on 16 vCPUs (AMD EPYC).", "Together these used 5.9 vCPU-hours."]}}